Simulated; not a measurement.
{"formula": "Cr5(PO4)4", "space_group": "P-1", "property": "magnetic ground state among collinear orders", "method": {"name": "r²SCAN+U (U = 1 eV on Cr)", "program": "dft", "known_error": "On oxides and halides with a U in our tests, it told rightly whether a magnet has a net moment or is an antiferromagnet in 158 of 184, missed measured ordered moments by 0.3 μB on average, and gave an order to 10 of 11 that really have none. Its competing phases and elements may have used one too. Put on one zero, their energies agreed within 0.13 meV per atom in nine of ten, but about one magnetic run in fifty ended in another state."}, "notes": ["The moments are spins alone, and a site's is that within a sphere whose radius is about 0.4 of its atom's shortest bond.", "A label such as Cr1 counts that element's sites, in the structure's order.", "In our tests on oxides, the gap in r²SCAN with a U missed measured ones by 0.5 eV on average, and was about as often too wide as too narrow."], "caution": "Some of these results are doubtful; see the notes after them.", "structure": {"cell": {"a": 5.111, "b": 7.924, "c": 8.124, "alpha": 112.59, "beta": 92, "gamma": 98.46}, "sites": [["Cr", "1a", 0, 0, 0], ["Cr", "2i", 0.1127, 0.2556, 0.7659], ["Cr", "2i", 0.3711, 0.5874, 0.3476], ["P", "2i", 0.1296, 0.1941, 0.4193], ["P", "2i", 0.3606, 0.6939, 0.9711], ["O", "2i", 0.044, 0.0039, 0.2635], ["O", "2i", 0.0941, 0.7487, 0.4552], ["O", "2i", 0.1971, 0.6556, 0.1137], ["O", "2i", 0.2656, 0.8358, 0.9149], ["O", "2i", 0.2354, 0.3363, 0.3482], ["O", "2i", 0.3356, 0.1759, 0.5579], ["O", "2i", 0.3248, 0.504, 0.8024], ["O", "2i", 0.3419, 0.2519, 0.9611]], "relaxed_in": "r²SCAN+U (U = 1 eV on Cr)", "starting_structure": "a calculated one from the Materials Project"}, "values": {"magnetic_order": "ferrimagnetic", "kind_of_order_is_decided_in_this_method": false, "net_moment_μB_per_formula_unit": 4.0, "magnetisation_T": 0.16, "site_moments_μB": {"Cr1": 3.08, "Cr2": [2.42, -2.42], "Cr3": [3.1, -3.1]}, "list_of_orders": [{"order": "spins opposed in all of the Cr2–Cr3 pairs at 3.09 Å, all at 3.19 Å, none of the Cr1–Cr2 pairs at 3.28 Å and none of the Cr2–Cr3 pairs at 4.46 Å", "energy_meV_per_magnetic_atom": -7.8}, {"order": "spins opposed in all of the Cr2–Cr3 pairs at 3.09 Å, all at 3.19 Å, all of the Cr1–Cr2 pairs at 3.28 Å and none of the Cr2–Cr3 pairs at 4.46 Å", "energy_meV_per_magnetic_atom": -7.8}, {"order": "spins opposed in all of the Cr2–Cr3 pairs at 3.09 Å, none at 3.19 Å, all of the Cr1–Cr2 pairs at 3.28 Å and none of the Cr2–Cr3 pairs at 4.46 Å", "energy_meV_per_magnetic_atom": -7.6}, {"order": "the ground state's order (spins opposed in all of the Cr2–Cr3 pairs at 3.09 Å, all at 3.19 Å, half of the Cr1–Cr2 pairs at 3.28 Å and none of the Cr2–Cr3 pairs at 4.46 Å)", "energy_meV_per_magnetic_atom": -7.1}, {"order": "parallel spins", "energy_meV_per_magnetic_atom": 0}]}, "ground_state": {"method": "r²SCAN+U", "program": "dft", "energy_above_hull_meV_per_atom": 45}, "notes_on_the_results": {"notes": ["By their coarse meshes of k-points, the list's energies can be several meV off.", "The magnetic order is undecided, since the lowest states are too close to rank with confidence. One of them has opposed spins and no net moment, and the values are for another. Spins are opposed in all of the Cr2–Cr3 pairs at 3.07 Å and in all at 3.18 Å.", "No state is clearly lower than this one, of those found from 38 collinear starts. The list's distances and energies, per Cr, are from rougher runs with fewer k-points, on the structure relaxed from parallel spins. With the two compared states relaxed and with the full k-points, this state lies 8.3 meV per Cr below parallel spins. The order that is lowest in the list has no final run to set against this one, so the pattern of the opposed spins is in doubt. The gap depends on the order: in r²SCAN+U and on the same k-points, another state, with opposed spins and no net moment, has a gap that is 0.06 eV narrower. The list leaves out further states, from −7.5 up.", "In its magnetic order, a distortion shifts atoms by up to 0.01 Å, which is averaged out in the structure that is given.", "The electrons with a U may settle in several states, and this is the lowest that a search found in this cell."]}}